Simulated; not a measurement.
{"molecule": "SiMe3(OEt)", "what": "How ethoxytrimethylsilane ionises, takes up an electron and breaks into ions, in the gas", "formula": "C5H14OSi", "ligands": {"Me": "methyl", "OEt": "ethoxo"}, "about": "Each species is calculated as one molecule in vacuum, in its lowest form found. Molecules are chosen to fill series, and some have never been made.", "series": ["The ions of Si(OEt)X3, in the gas", "The ions of SiMe3X, in the gas", "The ions of SiMeₙ(OEt), in the gas", "The ions of SiMe₄₋ₙ(OEt)ₙ, in the gas", "Ions by the loss of X from Si(OEt)X3, in the gas", "Ions by the loss of Me from SiMe3X, in the gas", "Ions by the loss of Me from SiMeₙ(OEt), in the gas", "Ions by the loss of Me from SiMe₄₋ₙ(OEt)ₙ, in the gas", "Ions by the loss of OEt from Si(OEt)X3, in the gas", "Ions by the loss of X from SiMe3X, in the gas", "Ions by the loss of OEt from SiMeₙ(OEt), in the gas", "Ions by the loss of OEt from SiMe₄₋ₙ(OEt)ₙ, in the gas"], "method": {"program": "PySCF 2.15.1, with density fitting. Our own code converges most of its orbitals, by direct minimisation, moves the atoms, and does some of its sums in a faster order.", "structures": "Relaxed in ωB97X-D3(BJ) and def2-TZVP (def2-SVP on C and H past 12 atoms), with core potentials beyond Kr, and with diffuse s and p functions for an anion. Differences of its forces gave the harmonic vibrations. Hirshfeld's charges and spins rest on spherical, spin-restricted Hartree–Fock atoms in their ground configurations, with fractional fillings.", "search": "A neutral's shapes, conformers and spins were searched with the learned potential OrbMol-v2, and then with DFT. Each ion was relaxed in its likely spins, first in def2-SVP, from the neutral's structure, from forms that the potential proposed and, with up to 8 atoms, from stretched and bent ones. It's the lowest form that any start reached, even if its bonds changed. Other isomers weren't searched for, and may lie lower.", "energies": "Differences of single points on those structures, with all electrons and scalar relativity (X2C), in x2c-TZVPPall with diffuse s, p and d functions (on H, x2c-TZVPall with a diffuse s). Each electronic state is the lowest found in ωB97X-D3(BJ), and the other methods start from it. Open shells are unrestricted, and so is a singlet where that was found to lower it. The main method is ωB97M-V, whose VV10 term is added after convergence, and B2GP-PLYP is a double hybrid. Each species has the spin that is lowest in ωB97M-V, unless all three other functionals put another lower. PBE0, and r²SCAN more so, tend to spread a hole or an extra electron too widely, which makes such ions too stable. An anion counts only if it holds its electron, in ωB97M-V and at its own structure, since the energy of one that doesn't depends on the basis.", "CCSD(T)": "On BHandHLYP's determinant of the same state, in x2c-QZVPPall with diffuse s to f functions (on H, x2c-TZVPPall with diffuse s and p). The empty orbitals are cut to the natural ones with fillings over about 10⁻⁴, and MP2 adds the rest. The valence is correlated, with the outer core of groups 1 to 12 and the filled d shell of groups 13 and 14. It isn't extrapolated to a complete basis.", "shared_terms": "Every method's value includes the same spin–orbit shift, from two-component X2C with Boettger's screening, in a split-valence basis, with 30% exact and 70% non-collinear Slater exchange, whose spin part is scaled where a transition metal's spin would otherwise change. In tests that scaling itself lowered a state by up to 0.14 eV (2% of an ionisation energy), and which states had it isn't recorded. The shift can also miss much of a degenerate level's lowering, which matters most in small radicals of heavy metals. Adiabatic values and thresholds are for 0 K, with the same unscaled zero-point energies. Vertical ones have none. An affinity is positive where the anion lies below the neutral.", "neutrals_whose_search_was_refined_in_PBE0-D3(BJ)_in_dft": ["SiMe3(OEt)", "SiMe2(OEt)", "CH3", "SiMe3", "OEt"]}, "checks_against_measurements": ["On 58 measured vertical ionisation energies of main-group molecules (all closed-shell, and mostly halides, hydrides and organics), ωB97M-V is off by a mean of 0.14 eV (1.3%), which passes the limit of 3% that was set beforehand, as do its trends. It had no case like this one, so this counts as unchecked.", "On 34 measured adiabatic ionisation energies of main-group molecules (mostly small hydrides, halides and alkyls, and none of Ga, In, Sn or Zn), ωB97M-V is off by a mean of 0.16 eV (1.6%), which passes the limit of 3% that was set beforehand, as do its trends. It had no case like this one, so this counts as unchecked.", "On 16 measured thresholds of dissociative ionisation (of halomethanes, three hydrides and three carbonyls), ωB97M-V is off by a mean of 0.25 eV (2.1%), which passes the limit of 3% that was set beforehand, as do its trends. It had no case like this one, so this counts as unchecked.", "Vertical affinities and the other thresholds have no check of their own."], "check_of_the_search": "120 of these molecules, of up to 25 atoms, were drawn at random and calculated again from other starts, with twice the search. Of 63 main-group ones, 59 kept their ionisation energies and adiabatic affinity within 0.05 eV (about 0.5% of an ionisation energy), and in 1 a value changed by over 0.2 eV or only one search found the ion. Of 57 with a transition metal, 54 kept their ionisation energies and adiabatic affinity within 0.05 eV (about 0.5% of an ionisation energy), and in none a value changed by over 0.2 eV or only one search found the ion.", "check_in_a_second_code": "Psi4 1.11 repeated ωB97M-V's single points for 56 small molecules drawn at random, from its own first guess and with no search for the electronic state. Of 99 adiabatic ionisation energies and affinities, 88 agree within 0.02 eV (about 0.2% of an ionisation energy, or 1% of an affinity), and 9 differ by over 0.1 eV. In 8 of those Psi4's total energies are the higher, as they would be if it stopped in a higher state. The median difference is 0.3 meV. ", "doubts": ["Some of these results are doubtful; see the notes after them."], "ionisation": {"vertical_ionisation_energy": {"eV": {"ωB97M-V": 9.69, "PBE0-D3(BJ)": 9.36, "r²SCAN-D4": 9.13, "B2GP-PLYP-D3(BJ)": 9.85, "CCSD(T)": 9.92}, "agreement": "They agree on its sign, and span 0.79 eV (8% of ωB97M-V's).", "of_which_eV": {"spin–orbit": 0.0}}, "adiabatic_ionisation_energy": {"eV": {"ωB97M-V": 9.14, "PBE0-D3(BJ)": 8.95, "r²SCAN-D4": 8.8, "B2GP-PLYP-D3(BJ)": 9.1, "CCSD(T)": 9.24}, "agreement": "They agree on its sign, and span 0.44 eV (5% of ωB97M-V's).", "of_which_eV": {"zero-point": -0.06, "spin–orbit": 0.0}}, "the_ion's_relaxation_from_the_neutral's_structure_in_ωB97M-V_eV": -0.49, "the_orbital_that_is_emptied_in_ωB97M-V": {"percent_on": {"O 2p": 48, "C 2p": 33, "H 1s": 12}, "rms_radius_Å": 1.9, "without_that_electron_it_is_a": "doublet"}}, "attachment": {"notes": ["At the neutral's structure, SiMe3(OEt)⁻ isn't bound in these calculations, so no vertical affinity is given.", "No form of SiMe3(OEt)⁻ was found that holds its electron and lies less than 1 eV above SiMe3(OEt), in ωB97X-D3(BJ) and without zero-point energy."]}, "breaking": {"a_threshold_is": "The least energy that an electron has to bring, for two parts at rest in their lowest forms. An ion can appear later than that, since no barrier or rate of breaking is calculated, and attachment happens only at the molecule's resonances, which aren't calculated either. A negative threshold means that the step gives out energy. To break a bond into neutrals or an ion pair, an electron usually has to excite the molecule first, which can take several eV more than the energy given. Only the breaks that are listed were calculated, and another, such as one within a ligand or the loss of H2 or HX, may need less.", "breaks": [{"parts": [{"species": "SiMe2(OEt)", "name": "ethoxodimethylsilicon", "spins": {"SiMe2(OEt)": "doublet", "SiMe2(OEt)⁺": "singlet", "SiMe2(OEt)⁻": "singlet"}, "in_ωB97M-V_eV": {"adiabatic ionisation energy": 5.75, "adiabatic electron affinity": 1.04}}, {"species": "CH3", "name": "methyl radical", "spins": {"CH3": "doublet", "CH3⁺": "singlet", "CH3⁻": "singlet"}, "in_ωB97M-V_eV": {"adiabatic ionisation energy": 9.74, "adiabatic electron affinity": 0.05}}], "thresholds": [{"bond dissociation energy at 0 K": "SiMe3(OEt) → SiMe2(OEt) + CH3", "eV": {"ωB97M-V": 4.06, "PBE0-D3(BJ)": 3.83, "r²SCAN-D4": 3.66, "B2GP-PLYP-D3(BJ)": 3.89, "CCSD(T)": 3.99}, "agreement": "They agree on its sign, and span 0.40 eV (10% of ωB97M-V's).", "of_which_eV": {"zero-point": -0.21, "spin–orbit": 0.0}}, {"dissociative ionisation": "e⁻ + SiMe3(OEt) → SiMe2(OEt)⁺ + CH3 + 2 e⁻", "eV": {"ωB97M-V": 9.81, "PBE0-D3(BJ)": 9.77, "r²SCAN-D4": 9.64, "B2GP-PLYP-D3(BJ)": 9.72, "CCSD(T)": 9.9}, "agreement": "They agree on its sign, and span 0.26 eV (3% of ωB97M-V's).", "of_which_eV": {"zero-point": -0.2, "spin–orbit": 0.0}, "dissociation_energy_of_SiMe3(OEt)⁺_into_these_in_ωB97M-V_eV": 0.67}, {"dissociative ionisation": "e⁻ + SiMe3(OEt) → SiMe2(OEt) + CH3⁺ + 2 e⁻", "eV": {"ωB97M-V": 13.8, "PBE0-D3(BJ)": 13.82, "r²SCAN-D4": 13.81, "B2GP-PLYP-D3(BJ)": 13.66, "CCSD(T)": 13.79}, "agreement": "They agree on its sign, and span 0.16 eV (1% of ωB97M-V's).", "of_which_eV": {"zero-point": -0.17, "spin–orbit": 0.0}, "dissociation_energy_of_SiMe3(OEt)⁺_into_these_in_ωB97M-V_eV": 4.66}, {"dissociative attachment": "e⁻ + SiMe3(OEt) → SiMe2(OEt)⁻ + CH3", "eV": {"ωB97M-V": 3.02, "PBE0-D3(BJ)": 2.99, "r²SCAN-D4": 2.86, "B2GP-PLYP-D3(BJ)": 3.02, "CCSD(T)": 2.97}, "agreement": "They agree on its sign, and span 0.16 eV (5% of ωB97M-V's).", "of_which_eV": {"zero-point": -0.28, "spin–orbit": 0.0}}, {"dissociative attachment": "e⁻ + SiMe3(OEt) → SiMe2(OEt) + CH3⁻", "eV": {"ωB97M-V": 4.01, "PBE0-D3(BJ)": 3.9, "r²SCAN-D4": 3.79, "B2GP-PLYP-D3(BJ)": 3.94, "CCSD(T)": 3.93}, "agreement": "They agree on its sign, and span 0.22 eV (5% of ωB97M-V's).", "of_which_eV": {"zero-point": -0.24, "spin–orbit": 0.0}}, {"ion pair": "e⁻ + SiMe3(OEt) → SiMe2(OEt)⁺ + CH3⁻ + e⁻", "eV": {"ωB97M-V": 9.76, "PBE0-D3(BJ)": 9.84, "r²SCAN-D4": 9.77, "B2GP-PLYP-D3(BJ)": 9.77, "CCSD(T)": 9.85}, "agreement": "They agree on its sign, and span 0.09 eV (1% of ωB97M-V's).", "of_which_eV": {"zero-point": -0.23, "spin–orbit": 0.0}}]}, {"parts": [{"species": "SiMe3", "name": "trimethylsilyl radical", "spins": {"SiMe3": "doublet", "SiMe3⁺": "singlet", "SiMe3⁻": "singlet"}, "in_ωB97M-V_eV": {"adiabatic ionisation energy": 6.05, "adiabatic electron affinity": 0.92}}, {"species": "OEt", "name": "ethoxyl radical", "spins": {"OEt": "doublet", "OEt⁺": "singlet", "OEt⁻": "singlet"}, "in_ωB97M-V_eV": {"adiabatic ionisation energy, to OEt⁺ (rearranged)": 6.28, "adiabatic electron affinity": 1.55}, "notes": ["OEt⁺ has 1 stretched or broken C–H bond (1.89 Å) and 1 new O–H contact at a bonding distance (0.98 Å).", "In the search's def2-SVP, the lowest form with the neutral's bonds is a triplet 3.9 eV higher, which may not be a minimum."]}], "thresholds": [{"bond dissociation energy at 0 K": "SiMe3(OEt) → SiMe3 + OEt", "eV": {"ωB97M-V": 5.06, "PBE0-D3(BJ)": 4.72, "r²SCAN-D4": 4.68, "B2GP-PLYP-D3(BJ)": 5.03, "CCSD(T)": 5.11}, "agreement": "They agree on its sign, and span 0.43 eV (8% of ωB97M-V's).", "of_which_eV": {"zero-point": -0.21, "spin–orbit": 0.0}}, {"dissociative ionisation": "e⁻ + SiMe3(OEt) → SiMe3⁺ + OEt + 2 e⁻", "eV": {"ωB97M-V": 11.1, "PBE0-D3(BJ)": 10.95, "r²SCAN-D4": 10.98, "B2GP-PLYP-D3(BJ)": 11.19, "CCSD(T)": 11.37}, "agreement": "They agree on its sign, and span 0.42 eV (4% of ωB97M-V's).", "of_which_eV": {"zero-point": -0.23, "spin–orbit": 0.0}, "dissociation_energy_of_SiMe3(OEt)⁺_into_these_in_ωB97M-V_eV": 1.96}, {"dissociative ionisation": "e⁻ + SiMe3(OEt) → SiMe3 + OEt⁺ (rearranged) + 2 e⁻", "eV": {"ωB97M-V": 11.34, "PBE0-D3(BJ)": 11.12, "r²SCAN-D4": 11.12, "B2GP-PLYP-D3(BJ)": 11.31, "CCSD(T)": 11.43}, "agreement": "They agree on its sign, and span 0.31 eV (3% of ωB97M-V's).", "of_which_eV": {"zero-point": -0.09, "spin–orbit": 0.0}, "dissociation_energy_of_SiMe3(OEt)⁺_into_these_in_ωB97M-V_eV": 2.19}, {"dissociative attachment": "e⁻ + SiMe3(OEt) → SiMe3⁻ + OEt", "eV": {"ωB97M-V": 4.13, "PBE0-D3(BJ)": 4.0, "r²SCAN-D4": 4.0, "B2GP-PLYP-D3(BJ)": 4.25, "CCSD(T)": 4.2}, "agreement": "They agree on its sign, and span 0.25 eV (6% of ωB97M-V's).", "of_which_eV": {"zero-point": -0.27, "spin–orbit": 0.0}}, {"dissociative attachment": "e⁻ + SiMe3(OEt) → SiMe3 + OEt⁻", "eV": {"ωB97M-V": 3.51, "PBE0-D3(BJ)": 3.26, "r²SCAN-D4": 3.19, "B2GP-PLYP-D3(BJ)": 3.42, "CCSD(T)": 3.46}, "agreement": "They agree on its sign, and span 0.32 eV (9% of ωB97M-V's).", "of_which_eV": {"zero-point": -0.2, "spin–orbit": 0.0}}, {"ion pair": "e⁻ + SiMe3(OEt) → SiMe3⁺ + OEt⁻ + e⁻", "eV": {"ωB97M-V": 9.56, "PBE0-D3(BJ)": 9.49, "r²SCAN-D4": 9.48, "B2GP-PLYP-D3(BJ)": 9.58, "CCSD(T)": 9.71}, "agreement": "They agree on its sign, and span 0.23 eV (2% of ωB97M-V's).", "of_which_eV": {"zero-point": -0.22, "spin–orbit": 0.0}}]}], "notes": ["In ωB97M-V the lowest dissociative ionisation here is e⁻ + SiMe3(OEt) → SiMe2(OEt)⁺ + CH3 + 2 e⁻, at 9.81 eV. It's the lowest in the other methods too.", "In ωB97M-V the lowest dissociative attachment here is e⁻ + SiMe3(OEt) → SiMe2(OEt)⁻ + CH3, at 3.02 eV. It's the lowest in the other methods too."]}, "structures": [{"species": "SiMe3(OEt)", "spin": "singlet", "in_ωB97X-D3(BJ)": {"parts": [{"part": "Si", "count": 1, "Hirshfeld_charge_e": 0.43}, {"part": "Me", "count": 2, "distances_Å": {"Si–C": 1.871}, "Hirshfeld_charge_e": -0.1}, {"part": "Me", "count": 1, "distances_Å": {"Si–C": 1.861}, "Hirshfeld_charge_e": -0.08}, {"part": "OEt", "count": 1, "distances_Å": {"Si–O": 1.658}, "Hirshfeld_charge_e": -0.16}], "angles_degrees": {"C–Si–C": [109, 111], "C–Si–O": [105, 110]}, "zero_point_energy_eV": 4.97, "atoms_Å": "Si 0.000 0.000 0.000; C 1.430 -0.944 -0.750; H 2.301 -0.282 -0.886; H 1.749 -1.781 -0.107; H 1.161 -1.355 -1.736; C 0.498 0.628 1.690; H 1.349 1.324 1.608; H 0.807 -0.193 2.357; H -0.333 1.166 2.174; C -0.520 1.405 -1.104; H -0.826 1.033 -2.094; H -1.371 1.951 -0.669; H 0.307 2.120 -1.249; C -2.702 -2.833 0.787; C -1.339 -2.173 0.889; O -1.331 -0.981 0.124; H -3.485 -2.157 1.164; H -2.934 -3.076 -0.261; H -2.728 -3.764 1.377; H -1.105 -1.948 1.947; H -0.555 -2.865 0.524"}}, {"species": "SiMe3(OEt)⁺", "spin": "doublet", "⟨S²⟩_in_ωB97M-V": 0.76, "starts_relaxed": {"by the learned potential": 28, "by DFT": 3}, "in_ωB97X-D3(BJ)": {"parts": [{"part": "Si", "count": 1, "Hirshfeld_charge_e": 0.55, "Hirshfeld_spin": 0.12}, {"part": "Me", "count": 2, "distances_Å": {"Si–C": 1.839}, "Hirshfeld_charge_e": 0.05, "Hirshfeld_spin": 0.05}, {"part": "Me", "count": 1, "distances_Å": {"Si–C": 2.167}, "Hirshfeld_charge_e": 0.3, "Hirshfeld_spin": 0.63}, {"part": "OEt", "count": 1, "distances_Å": {"Si–O": 1.602}, "Hirshfeld_charge_e": 0.05, "Hirshfeld_spin": 0.15}], "angles_degrees": {"C–Si–C": [101, 102, 121], "C–Si–O": [96, 113, 118]}, "zero_point_energy_eV": 4.911, "atoms_Å": "Si 0.000 0.000 0.000; C 1.449 -0.418 -1.051; H 2.182 0.403 -1.051; H 1.939 -1.309 -0.620; H 1.171 -0.650 -2.090; C 0.235 0.693 1.682; H 0.925 1.549 1.671; H 0.678 -0.098 2.313; H -0.723 0.993 2.131; C -0.837 1.703 -1.047; H -1.027 1.281 -2.040; H -1.714 1.935 -0.433; H 0.039 2.358 -0.941; C -1.284 -3.281 -0.702; C -1.679 -1.883 -1.133; O -1.303 -0.925 -0.115; H -0.192 -3.378 -0.605; H -1.753 -3.539 0.259; H -1.624 -4.006 -1.458; H -1.201 -1.605 -2.087; H -2.768 -1.788 -1.249"}}], "notes_on_the_results": {"doubts": ["OEt keeps 1 imaginary mode, of up to 64i cm⁻¹, which pushing the atoms that way didn't remove."]}, "run_times": ["ωB97X-D3(BJ) relaxations of a neutral species, with its vibrations, and its single points in four functionals and with spin–orbit coupling, and its ions at that structure, its Hartree–Fock orbitals and its dipole in small fields, in PySCF, 2 runs (17 to 21 atoms): 590 to 610 s each on 8 vCPUs (AMD EPYC).", "CCSD(T) in a quadruple-zeta basis, in PySCF, 9 runs (17 to 21 atoms): 268 to 5,326 s each on 16 vCPUs (AMD EPYC, Intel Xeon).", "search over the ions' shapes, conformers and spins, with the learned potential OrbMol-v2, 5 runs (4 to 21 atoms): 24 to 78 s each on 4 vCPUs (AMD EPYC, Intel Xeon).", "ωB97X-D3(BJ) relaxations of a cation, with its vibrations, and its single points in four functionals and with spin–orbit coupling, in PySCF, 2 runs (17 to 21 atoms): 599 to 1,140 s each on 8 vCPUs (AMD EPYC, Intel Xeon).", "ωB97X-D3(BJ) relaxations of an anion, in PySCF (21 atoms): 608 s on 8 vCPUs (AMD EPYC).", "ωB97X-D3(BJ) relaxations of an anion, with its vibrations, and its single points in four functionals and with spin–orbit coupling, in PySCF (17 atoms): 347 s on 8 vCPUs (AMD EPYC).", "ωB97X-D3(BJ) relaxations of a neutral species, with its vibrations, and its single points in four functionals and with spin–orbit coupling, and its ions at that structure, its Hartree–Fock orbitals and its dipole in small fields, in PySCF, 3 runs (4 to 13 atoms): 35 to 498 s each on 4 vCPUs (AMD EPYC).", "CCSD(T) in a quadruple-zeta basis, in PySCF, 6 runs (4 to 8 atoms): 9 to 244 s each on 4 vCPUs (AMD EPYC).", "ωB97X-D3(BJ) relaxations of a cation, with its vibrations, and its single points in four functionals and with spin–orbit coupling, in PySCF, 3 runs (4 to 13 atoms): 17 to 271 s each on 4 vCPUs (AMD EPYC).", "ωB97X-D3(BJ) relaxations of an anion, with its vibrations, and its single points in four functionals and with spin–orbit coupling, in PySCF, 3 runs (4 to 13 atoms): 29 to 289 s each on 4 vCPUs (AMD EPYC).", "CCSD(T) in a quadruple-zeta basis, in PySCF, 3 runs (13 atoms): 74 to 508 s each on 8 vCPUs (AMD EPYC)."]}